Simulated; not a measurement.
{"formula": "Cu2C5NH4SCl", "space_group": "Pc", "property": "surface energy and band edges", "of": {"face": "(1 0 1)", "terminations": ["Cu, with Cl at 0.60 Å beneath it as cut", "2 H, with C2S at 0.12 Å beneath it as cut"]}, "method": {"name": "r²SCAN on a slab", "program": "dft"}, "notes": ["The cut breaks 2.1 Cu–Cl (2.36 to 2.68 Å) and 2.1 Cu–S (2.19 Å) bonds per nm², besides 2.1 Cu–Cu (2.91 Å) contacts, for the two new faces together.", "The slab's two sides differ, so its energy and stress are their means, and any pair of numbers is in the order of the terminations.", "The slab is bare and stoichiometric. A learned potential (PET-OMat) chose its cut.", "The remaining notes are on the crystal's structure and ground state.", "r²SCAN binds monovalent Cu in halides too weakly against divalent Cu and the metal, by 0.3 to 0.5 eV for each Cu atom in our tests against measurement. So it makes the real CuCl, CuBr and CuI unstable, and halides with less Cu too stable.", "r²SCAN puts Cu's and Ag's filled d levels too high, so such a compound's gap is typically 0.6 to 1.1 eV too narrow, and can close."], "caution": "Some of these results are doubtful; see the notes after them.", "structure": {"cell": {"a": 3.882, "b": 7.864, "c": 11.383, "beta": 93.38}, "sites": [["N", "2a", 0, 0.2399, 0], ["H", "2a", 0.1807, 0.3729, 0.3918], ["H", "2a", 0.217, 0.3178, 0.8479], ["H", "2a", 0.7166, 0.4919, 0.2127], ["H", "2a", 0.7776, 0.1915, 0.1576], ["Cu", "2a", 0.0265, 0.0065, 0.468], ["Cu", "2a", 0.4407, 0.1248, 0.6734], ["C", "2a", 0.0864, 0.466, 0.4523], ["C", "2a", 0.1075, 0.3621, 0.9281], ["C", "2a", 0.83, 0.4592, 0.131], ["C", "2a", 0.8628, 0.2908, 0.1001], ["C", "2a", 0.9465, 0.4146, 0.5568], ["S", "2a", 0.9274, 0.199, 0.6001], ["Cl", "2a", 0.4499, 0.0492, 0.3305]], "relaxed_in": "r²SCAN", "starting_structure": "a measured one from the Crystallography Open Database", "slab": {"atoms": 140, "thickness_A": 18.0, "surface_cell": {"a": 7.86, "b": 12.24, "gamma": 90.0}}}, "values": {"mean_surface_energy_J_per_m2": null, "ionisation_energy_eV": null, "electron_affinity_eV": null}, "ground_state": {"method": "r²SCAN", "program": "dft", "energy_above_hull_meV_per_atom": 238, "magnetic_order": "none"}, "notes_on_the_results": {"notes": ["As cut, the slab seems to have an electric field inside, from a polar cut or from charge that passes between its sides, and it wasn't relaxed. Another termination of this face needn't have one. Such a field tilts a slab's levels, and makes its energy depend on its thickness. So its figures are unreliable, and none is given as a value."], "on_the_method": {"known_error": "None applies, since it gives no value."}}, "run_times": {"this_property": ["The learned potential PET-OMat, first guess at the structure, which DFT may not use (28 atoms): 10 s on 4 vCPUs (Intel Xeon).", "The learned potential PET-OMat, screening and relaxations of candidate slabs, 6 runs (at most 128 atoms): from 2.2 min (1 face) to 16 min (14 faces) on 16 vCPUs (AMD EPYC), summing to 34 min.", "r²SCAN single point, 20 runs: from 21 s (56 atoms, 3×3×3 k-mesh) to 11 min (140 atoms, 35 k-points, cell with vacuum) on 16 vCPUs, summing to 54 min.", "r²SCAN single point, 5 runs (28 atoms): from 23 s (42 k-points) to 38 s (48 k-points) on 4 vCPUs (Intel Xeon), summing to 2.4 min.", "r²SCAN relaxation in a fixed cell, 2 runs (10 k-points, cell with vacuum): 48 s (84 atoms, 14 steps) and 66 s (56 atoms, 10 steps) on 16 vCPUs.", "r²SCAN single point with band energies (84 atoms, 12 k-points, bands at 26 k-points, cell with vacuum): 62 s on 16 vCPUs (Intel Xeon).", "r²SCAN single point with band energies, 2 runs (28 atoms, bands at 1 k-point): 18 s (24 k-points) and 19 s (30 k-points) on 4 vCPUs (Intel Xeon).", "HSE06 single point with band energies (28 atoms, 24 k-points, bands at 4 k-points): 65 s on 16 vCPUs (Intel Xeon).", "HSE06 single point (56 atoms, 8 k-points, cell with vacuum): 3.0 min on 16 vCPUs (Intel Xeon).", "Together these used 26 vCPU-hours.", "These runs were for 9 cuts of its faces together."]}}